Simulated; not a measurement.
{"formula": "Ti2Ru3Sb2", "space_group": "R3m", "property": "elastic stiffness", "method": {"name": "r²SCAN, from the stresses under strains of about 1% with the atoms relaxed, at 0 K", "program": "dft", "known_error": "In our tests of r²SCAN on semiconductors and insulators without moments, the bulk modulus was typically 6% from the measured one (167 crystals), and the shear modulus 4%, mostly too high (57)."}, "notes": ["The constants are the independent ones, in Voigt's notation, with x along a and y in the plane of a and b.", "The first three moduli are a polycrystal's, as Hill's means of Reuss's and Voigt's bounds, and they give the sound speeds and the Debye temperature. The hydrostatic bulk modulus is a single crystal's, in the limit of zero pressure. The minimum conductivity is Cahill's estimate of what vibrations alone would carry in the same solid fully disordered, at high temperature, and isn't the crystal's.", "An elastically stable crystal can still have unstable vibrations.", "The values leave out spin–orbit coupling."], "caution": "The crystal's structure or ground state is in some doubt; see the notes after the results.", "values": {"bulk_modulus_GPa": 193, "shear_modulus_GPa": 92.8, "young_modulus_GPa": 240, "poisson_ratio": 0.29, "elastically_stable": true, "elastic_constants_GPa": {"C11": 329, "C12": 133, "C13": 126, "C33": 313, "C44": 86.3, "C14": 3.3}, "density_g_per_cm3": 9.08, "hydrostatic_bulk_modulus_GPa": 193, "bulk_modulus_bounds_GPa": [193, 193], "shear_modulus_bounds_GPa": [92.6, 93.1], "universal_anisotropy_index": 0.03, "bulk_over_shear_modulus": 2.08, "young_moduli_along_x_y_z_GPa": [253, 253, 244], "linear_compressibilities_along_x_y_z_per_TPa": [1.66, 1.66, 1.86], "longitudinal_sound_speed_km_per_s": 5.91, "transverse_sound_speed_km_per_s": 3.2, "mean_sound_speed_km_per_s": 3.57, "debye_temperature_K": 415, "minimum_lattice_thermal_conductivity_W_per_m_K": 1.0}, "structure": {"cell": {"a": 4.375, "c": 21.272}, "sites": [["Ti", "3a", 0, 0, 0], ["Ti", "3a", 0, 0, 0.4925], ["Ru", "3a", 0, 0, 0.1241], ["Ru", "3a", 0, 0, 0.6186], ["Ru", "3a", 0, 0, 0.8724], ["Sb", "3a", 0, 0, 0.2528], ["Sb", "3a", 0, 0, 0.7426]], "relaxed_in": "r²SCAN", "starting_structure": "a calculated one from the Open Quantum Materials Database"}, "ground_state": {"method": "r²SCAN", "program": "dft", "energy_above_hull_meV_per_atom": 0, "magnetic_order": "none"}, "notes_on_the_results": {"notes": ["The remaining notes are on the crystal's structure and ground state.", "Without spin–orbit coupling, a narrow gap in r²SCAN of a compound of Sb, Te, Hg or Tl can be too wide as well as too narrow."]}, "run_times": {"this_property": ["r²SCAN relaxation in a fixed cell for the elastic constants, 4 runs (7 atoms, 500 k-points, 5 steps): 32 to 37 s each on 16 vCPUs (AMD EPYC), summing to 2.3 min."]}}